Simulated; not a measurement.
{"formula": "RbAuSe", "space_group": "Cmcm", "property": "point defect", "of": {"defect": "Ba on Rb's site"}, "method": {"name": "HSE06 supercell at one k-point, with the atoms held where r²SCAN+rVV10 left them after a search in PBEsol, and corrected for its size", "program": "VASP 6.6.1, with our DFT code for the band gap and the permittivities, and pydefect 0.10.1 for the correction"}, "notes": ["Charges from +1 to −1 were calculated, in a supercell of 48 atoms whose images lie 12.6 Å apart. There, at one mean-value k-point, away from Γ, VASP relaxed twelve defect structures with PBEsol, and then, with r²SCAN+rVV10, the best at each charge that the defect held. A relaxation stops, often at its first step in the second functional, once it is predicted to gain under 4 meV more in the first or 8 meV in the second, and that gain is counted. One that runs out of steps may have up to 50 meV left. The size correction (after Kumagai and Oba) uses a static permittivity of 5.3 to 9.5 by axis.", "This Ba has its usual valence at a charge of +1, so at −1 the last electrons may be trapped on the host's atoms beside it. Only the nearest neighbours are listed, so longer bonds may be left out.", "The remaining notes are on the crystal's structure and ground state.", "The gap in r²SCAN+rVV10 is typically 20 to 30% too narrow, by our tests.", "With spin–orbit coupling a gap in r²SCAN+rVV10 is usually too narrow, so it needn't be nearer the real one than the gap without."], "caution": "Some of these results are doubtful; see the notes after them.", "values": {"host_band_gap_eV": 2.66, "stable_charges": null, "transition_levels": [{"charges": "+1/-1", "above_valence_band_eV": null, "below_conduction_band_eV": null}]}, "structure": {"cell": {"a": 6.719, "b": 8.348, "c": 6.688}, "sites": [["Rb", "4c", 0, 0.3686, 0.25], ["Au", "4a", 0, 0, 0], ["Se", "4c", 0, 0.788, 0.25]], "relaxed_in": "r²SCAN+rVV10", "starting_structure": "a measured one from the Crystallography Open Database"}, "ground_state": {"method": "r²SCAN+rVV10", "program": "our DFT code", "energy_above_hull_meV_per_atom": 0, "magnetic_order": "none"}, "notes_on_the_results": {"notes": ["VASP then ran HSE06 on three of the defect's structures and on the perfect cell, with the atoms held. Those are the states that were stable in r²SCAN or might become so, and the hybrid hasn't tested any other charge. The valence-band top is the perfect cell's highest level, moved by r²SCAN's step from its k-point to the true top, and the gap of 2.7 eV is HSE06's by our DFT code. These values leave out spin–orbit coupling, which narrows the ground state's gap by 0.10 eV.", "As the Fermi level rises through the gap, the defect's charge seems to go from +1 to −1. (+1/−1) isn't settled: at a charge of 0, the study in r²SCAN, with self-interaction taken out, traps its electron, and the hybrid binds it less than that study does, and by under 0.6 eV if at all, on a structure from that study. Whatever that state's energy, the charges +1 and −1 cross 2.44 eV above the valence-band top and 0.22 eV below the conduction-band bottom, so the donor level is at least that deep. The charge of −1 may not be stable at all, since the state at a charge of 0 may lie lower.", "Counting from the valence-band top, the study from r²SCAN+rVV10's energies, in the same gap, has (+1/0) at 2.04 eV; (0/−1) unsettled at 2.48 eV. That study's energy at a charge of 0 isn't plain r²SCAN's, whose self-interaction tends to spread a carrier. The trapped electron's energy is taken from its orbital, as calculated in the same structure without that carrier. Not all of that study's levels are settled.", "At a charge of +1, it has 5 Se at 3.30 to 3.41 Å, 6 Au at 3.46 to 4.00 Å and 2 Rb at 4.15 Å, where Rb had 5 Se at 3.43 to 3.59 Å, 6 Au at 3.50 to 3.91 Å and 2 Rb at 4.00 Å. At a charge of −1, it has 4 Au at 3.10 to 3.50 Å, 5 Se at 3.30 to 3.69 Å and 1 Rb at 4.20 Å, where Rb had 5 Se at 3.43 to 3.59 Å, 6 Au at 3.50 to 3.91 Å and 2 Rb at 4.00 Å (of which 1 Rb is now 4.40 Å away and 2 Au are now 4.32 to 4.36 Å away), and lies 0.7 Å off the site, and one Au atom has moved 1.0 Å off its site.", "With self-interaction taken out, the study in r²SCAN traps an electron 0.61 eV from the conduction-band bottom, at a charge of 0. Methods can differ by half an eV or more on such a carrier, even on one structure.", "These further numbers aren't settled. A state at a charge of 0 isn't counted, since a carrier is bound less than in r²SCAN with its self-interaction taken out. If it is counted, then by HSE06's own states, at +1, 0 and −1, the metastable (+1/0) lies 0.05 eV below the conduction-band bottom.", "HSE06 often makes so wide a gap too narrow, by a few tenths of an eV or, in the widest, by over 2 eV, so levels may lie further from one edge or both than is given, and one just inside the true gap may be missed."], "on_the_method": {"known_error": "Twenty donors' levels were 0.13 eV from measured ones on average, but the eight deeper than 0.1 eV were 0.3 off and the worst 1.2."}}, "run_times": {"this_property": ["Our DFT code, r²SCAN single point, 2 runs (6 atoms): 6 s (60 k-points) and 6 s (192 k-points) on 4 vCPUs (AMD EPYC).", "Our DFT code, r²SCAN single point with band energies, 4 runs (6 atoms, 60 k-points): from 6 s to 8 s (both of those: bands at 16 k-points) on 4 vCPUs (AMD EPYC), summing to 29 s.", "Our DFT code, HSE06 single point with band energies (6 atoms, 64 k-points, bands at 3 k-points): 50 s on 16 vCPUs (AMD EPYC).", "Our DFT code, r²SCAN single point with band energies (6 atoms, 108 k-points, bands at 4 k-points): 8 s on 4 vCPUs (AMD EPYC).", "Our DFT code, r²SCAN DFPT Γ-point phonons, permittivity and Born charges with their ground state (6 atoms, 72 k-points, further k-points of its own for the field's response): 24 s on 16 vCPUs (AMD EPYC).", "pydefect, finite-size charge corrections, 21 runs: 2 to 3 s each on 4 vCPUs, summing to 51 s.", "Its runs, timed or not, include those on the perfect crystal, and the semilocal search for the defect's structures."]}}